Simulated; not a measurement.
{"formula": "Mg3V2O8", "space_group": "R-3m", "property": "large polarons", "method": {"name": "r²SCAN, by Fröhlich's model and Feynman's solution of it, from the band masses, the Born charges and the vibrations at Γ", "program": "dft", "known_error": "In our tests on six simple semiconductors and halides, the electrons' coupling lay within 20% of the value that follows from measurements in five (listed by Devreese, arXiv:cond-mat/0004497) and was half of it in CuCl (whose measured phonon we took from memory), and holes, edges of d or f bands and compounds of Pb, Bi or Po weren't tested."}, "notes": ["Masses are in electron masses, at the polar phonons' energy from each band edge, and α is the Fröhlich coupling. The model leaves out short-range forces, which can trap a carrier whatever its α.", "Here k is in the reciprocal vectors of the cell that is given.", "The remaining notes are on the crystal's structure and ground state.", "In our tests on thirteen oxides of pentavalent V, the gap in r²SCAN was from 13% narrower than the measured one to 30% wider, and more often wider."], "caution": "The crystal's structure or ground state is in some doubt; see the notes after the results.", "values": {"electron_frohlich_coupling": 6.74, "electron_polaron_binding_meV": null, "electron_polaron_mass_m_e": null, "hole_frohlich_coupling": null, "hole_polaron_binding_meV": null, "hole_polaron_mass_m_e": null, "mean_longitudinal_polar_phonon_meV": 79}, "structure": {"cell": {"a": 5.992, "c": 13.728}, "sites": [["Mg", "9d", 0.5, 0, 0.5], ["V", "6c", 0, 0, 0.3759], ["O", "6c", 0, 0, 0.2445], ["O", "18h", 0.154, 0.846, 0.5824]], "relaxed_in": "r²SCAN", "starting_structure": "a calculated one from the Materials Project"}, "ground_state": {"method": "r²SCAN", "program": "dft", "energy_above_hull_meV_per_atom": 19, "magnetic_order": "none"}, "notes_on_the_results": {"notes": ["ε∞ is 3.47 and ε₀ is 8.72, and 1/ε∞ − 1/ε₀, as a mean over directions, is 0.173. The longitudinal polar modes that screen most lie between 48 and 118 meV.", "Electrons, at a point near k = (0, 0.25, 0.42): the conductivity mass is 9.9, and α uses ⟨√m⟩² = 8.5. Summed over the polar modes, α is 6.74, and with a mean phonon of 79 meV the length √(ħ/2mω) is 2.4 Å. The polaron is bound by 613 meV, and its mass is 140. With the band's anisotropy, the coupling adds to the polaron's mass, to first order, as α = 7.55 would in a round band. By direction and band, the masses run from about 3.8 to 15 or more, so one mass stands for them only roughly. The polaron's binding and mass count as no value, since so strongly coupled a carrier may well trap itself and hop, which a large polaron's model doesn't describe. At Γ the conduction bands are within 0.02 eV of this edge, which a parabola with that conductivity mass wouldn't be, so the electrons' values are rough.", "Holes, at Γ: the conductivity mass is 3.9, and α uses ⟨√m⟩² = 5.7. Summed over the polar modes, α is 5.57, and with a mean phonon of 78 meV the length √(ħ/2mω) is 2.9 Å. The polaron is bound by 482 meV, and its mass is 52. With the band's anisotropy, the coupling adds to the polaron's mass, to first order, as α = 9.38 would in a round band. By direction and band, the masses run from about 0.74 to 26 or more, so one mass stands for them only roughly. The polaron's binding and mass are unsure, since so strongly coupled a carrier may well trap itself and hop, which a large polaron's model doesn't describe. Many carriers would lie further from the edge than the band was followed, so the conductivity mass and the polaron's mass are rough. None of these numbers for the holes counts as a value, since in r²SCAN another valley at the zone-boundary point k = (0.5, 0, 0.5), or a flat stretch of the band, lies within 0.05 eV of their edge, and the model leaves that out.", "Each band within 0.12 eV of an edge is calculated out to 0.4 Å⁻¹ from it, and interpolated smoothly between the calculated directions. The conductivity mass is from the carriers' mean squared speed in those bands, by Boltzmann's weights. Their kT is set to two fifths of the phonons' energy, so that a parabolic band's current would be carried at that energy.", "For the coupling and the range of masses, a band is taken as a parabola in each direction, which understates α and the polaron's mass where it flattens further out. Where it doesn't reach the phonons' energy, the parabola is fitted where it comes nearest to that, and is rough. In the coupling, a split-off band counts by its Boltzmann factor at 300 K, or is left out if it's over 0.04 eV away and flat in some direction. A polaron's mass is the conductivity mass times the factor that Feynman's whole solution gives for the ellipsoid that best fits its band.", "The remaining notes are on the crystal's structure and ground state.", "The crystal lies 19 meV per atom above another structure of this formula, one from the Materials Project in space group Cmce."]}, "run_times": {"this_property": ["r²SCAN DFPT Γ-point phonons, permittivity and Born charges with their ground state (13 atoms, 4×4×4 k-mesh, further k-points of its own for the field's response): 18 s on 16 vCPUs (AMD EPYC).", "r²SCAN single point with band energies (13 atoms, 4×4×4 k-mesh, bands at 197 k-points): 9 s on 16 vCPUs (AMD EPYC).", "r²SCAN single point with band energies, 5 runs (13 atoms, 4×4×4 k-mesh): from 7 s (bands at 1 k-point) to 9 s (bands at 56 k-points) on 4 vCPUs (AMD EPYC), summing to 39 s.", "Together these used 9.8 vCPU-minutes."]}}